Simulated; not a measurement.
{"formula": "YbPuGe2O7", "space_group": "C2", "property": "relaxed structure and formation energy", "method": {"name": "r²SCAN+U (U = 1 eV on Pu)", "program": "dft", "known_error": "On 18 oxides and halides of Np and Pu in our tests, each left out of the fit of its elements' energies, it missed measured formation enthalpies by 0.04 eV per atom on average, but, partly against estimated enthalpies, it put some halides 0.05 to 0.27 too low."}, "notes": ["The values with spin–orbit coupling rest on a further run, with no atom moved and the spins started along c. All the others leave it out.", "The hull is built from a list of measured and predicted phases of these elements, in the same method. Most of those were relaxed by a learned potential and then loosely by DFT, which in a few left the potential's cell as it was.", "The energies of the metals with a U, and of O₂, F₂ and Cl₂, each have a shift that is fitted to measured formation enthalpies.", "The density takes Pu's mass number as 244.", "The states at the Fermi level are averaged over about 0.1 eV.", "A label such as O1 counts that element's sites, in the structure's order.", "The formation energy is relative to fcc Yb, Pu's fitted energy, diamond Ge and O₂'s fitted energy.", "Our list of phases has no other structure of this formula, so none was compared.", "r²SCAN binds trivalent Yb too weakly, by about 0.6 eV for each Yb atom beyond its usual error, and divalent YbCl₂ by 0.4, in our tests against measurement. It also puts Yb's filled 4f levels too high, which narrows the gap of a compound of divalent Yb or closes it.", "The moments on plutonium are the spins alone, without the orbital moment, which opposes the spin and is usually as large or larger. The real moments on plutonium, and their order, may be quite different, or they may vanish. With five 5f electrons plutonium's real moment is about 1 μB at most, and with six it is zero, so a larger spin here doesn't mean a larger real moment.", "Plutonium has no stable isotope, so this crystal is radioactive.", "The formation energy isn't corrected for spin–orbit coupling.", "r²SCAN+U can choose the wrong magnetic order, or give one to a crystal that really has none."], "caution": "Some of these results are doubtful; see the notes after them.", "values": {"formation_energy_eV_per_atom": -2.729, "energy_above_hull_meV_per_atom": 32, "band_gap_eV": 0.0, "states_at_fermi_level_per_eV_per_atom": 0.71, "unenhanced_sommerfeld_coefficient_mJ_per_K2_per_mol_of_atoms": 1.67, "density_g_per_cm3": 7.1, "volume_Å3_per_atom": 14.34, "magnetic_order": "ferrimagnetic", "kind_of_order_is_decided_in_this_method": false, "net_moment_μB_per_formula_unit": 4.0, "band_gap_with_spin_orbit_eV": 0.0, "states_at_fermi_level_with_spin_orbit_per_eV_per_atom": 0.72, "dimensions_of_bonding": 3, "is_polar": true, "nearest_neighbours_Å": {"Ge–O": 1.74, "Yb–O": 2.24, "Pu–O": 2.3}, "neighbours": {"Yb": "6 O (4 at 2.24 and 2 at 2.30 Å)", "Pu": "6 O (2 at 2.30, 2 at 2.32 and 2 at 2.46 Å)", "Ge": "4 O (1 at 1.74, 2 at 1.75 and 1 at 1.77 Å) [GeO₄ tetrahedron, angles 100 to 115°]", "O1": "2 Ge at 1.77 Å (154° apart)", "O2, O3 and O4": "1 Ge at 1.74 to 1.75 Å, 1 Pu at 2.30 to 2.46 Å and 1 Yb at 2.24 to 2.30 Å"}, "shortest_distances_of_other_pairs_Å": {"Ge–Ge": 3.45, "Yb–Ge": 3.55, "Pu–Ge": 3.57, "Yb–Pu": 3.59}, "lowest_mixture_of_other_formulas": [{"formula": "Yb2Ge2O7", "space_group": "Fd-3m", "share_of_atoms": 0.5, "formation_energy_eV_per_atom": -2.767, "structure_is_from": "the Materials Project"}, {"formula": "PuO2", "space_group": "Fm-3m", "share_of_atoms": 0.273, "formation_energy_eV_per_atom": -3.613, "structure_is_from": "the Materials Project"}, {"formula": "GeO2", "space_group": "P4_2/mnm", "share_of_atoms": 0.204, "formation_energy_eV_per_atom": -1.917, "structure_is_from": "the Materials Project"}, {"formula": "Ge", "share_of_atoms": 0.023}], "energy_above_that_mixture_meV_per_atom": 32}, "structure": {"cell": {"a": 7.13, "b": 9.13, "c": 4.938, "beta": 101.09}, "sites": [["Yb", "2a", 0, 0, 0], ["Pu", "2a", 0, 0.6066, 0], ["Ge", "4c", 0.2237, 0.3121, 0.415], ["O", "2b", 0, 0.3557, 0.5], ["O", "4c", 0.1131, 0.803, 0.2733], ["O", "4c", 0.257, 0.4671, 0.2207], ["O", "4c", 0.276, 0.6532, 0.782]], "relaxed_in": "r²SCAN+U (U = 1 eV on Pu)", "before_relaxation": {"source": "a calculated one from the Alexandria database", "space_group": "C2", "cell": {"a": 7.082, "b": 9.202, "c": 5.015, "beta": 101.89}, "sites": [["Yb", "2a", 0, 0, 0], ["Pu", "2a", 0, 0.615, 0], ["Ge", "4c", 0.2212, 0.2928, 0.414], ["O", "2b", 0, 0.239, 0.5], ["O", "4c", 0.1104, 0.8024, 0.272], ["O", "4c", 0.213, 0.4537, 0.2208], ["O", "4c", 0.2423, 0.6386, 0.7836]]}}, "notes_on_the_results": {"notes": ["DFT reaches this structure both by itself and after a learned potential has taken the relaxation's first steps. No distortion of lower symmetry was looked for, except any that an order of spins or orbitals brings, so the crystal may be unstable against one.", "The crystal's relaxation moved far from the starting structure.", "Through its 6 O, Yb shares edges with 3 Pu, and corners with 6 Ge. Through its 6 O, Pu shares edges with 3 Yb, and corners with 6 Ge. Through its 4 O, Ge shares corners with 3 Yb, 3 Pu and 1 Ge (Ge–O–Ge 154°).", "The magnetic order is undecided, since the lowest states are too close to rank with confidence.", "Occupations of the f shells' natural orbitals, out of 1 for each spin, with U = 1 eV on Pu: Pu, majority 0.99 × 4, 0.76, 0.08, 0.07 and minority 0.05 × 2, 0.04, 0.03, 0.02 × 2, 0.01. These 5f orbitals are found without spin–orbit coupling, which would mix them, so the real states are combinations of them.", "The electrons with a U may settle in several states, and this is the lowest that a search found in this cell.", "Any gap is under 0.05 eV. Its Fermi level lies about 0.1 eV above a gap of about 0.7 eV, with 1 electron between them for every 11 atoms, and about 0.1 eV below a gap of about 1.3 eV, with 1 hole between them for every 11 atoms.", "The crystal comes out as a metal with its U, which suits insulators: a U favours moments, and an order of charges or orbitals that would open a gap can be missed."]}, "run_times": {"relaxation_and_ground_state": ["The learned potential PET-OMat, first guess at the structure, which DFT may not use (11 atoms): 12 s on 4 vCPUs (AMD EPYC).", "r²SCAN+U single point, with its SCF unconverged, 2 runs (11 atoms, 60 k-points, spin-polarised): 4.8 to 9.1 min each on 4 vCPUs (Intel Xeon).", "r²SCAN+U single point, with its SCF unconverged, 2 runs (22 atoms, spin-polarised): 2.3 min (60 k-points, light settings) and 19 min (288 k-points) on 16 vCPUs (Intel Xeon).", "r²SCAN+U single point, 14 runs (spin-polarised): from 1.7 min (22 atoms, 64 k-points, light settings) to 15 min (11 atoms, 576 k-points) on 16 vCPUs, summing to 68 min.", "r²SCAN+U single point, 9 runs (11 atoms, spin-polarised): from 2.2 min (36 k-points, light settings) to 15 min (120 k-points, light settings) on 4 vCPUs (Intel Xeon), summing to 65 min.", "r²SCAN+U single point (22 atoms, 288 k-points, spin-polarised): 22 min on 32 vCPUs (Intel Xeon).", "r²SCAN+U search for the lowest filling of the orbitals, 4 runs (11 atoms, spin-polarised, light settings): from 4.2 min (16 k-points) to 6.6 min (18 k-points) on 4 vCPUs (Intel Xeon), summing to 22 min.", "r²SCAN+U relaxation, 3 runs (11 atoms, spin-polarised): from 5.1 min (120 k-points, 2 steps) to 23 min (96 k-points, 11 steps) on 16 vCPUs (Intel Xeon), summing to 40 min.", "r²SCAN+U relaxation, 2 runs (spin-polarised, 6 steps): 20 min (11 atoms, 576 k-points) and 52 min (22 atoms, 288 k-points) on 32 vCPUs (Intel Xeon).", "r²SCAN+U relaxation, with its SCF unconverged, 3 runs (spin-polarised): from 2.3 min (11 atoms, 96 k-points) to 26 min (22 atoms, 288 k-points) on 16 vCPUs (Intel Xeon), summing to 36 min.", "r²SCAN+U single point with band energies, 3 runs (11 atoms, 576 k-points, spin-polarised): from 22 min (bands at 420 k-points) to 31 min (bands at 5 k-points) on 16 vCPUs (Intel Xeon), summing to 85 min.", "r²SCAN+U single point with density of states (11 atoms, 135 k-points, 1,080-point k-mesh for the density of states, spin-polarised): 3.1 min on 16 vCPUs (Intel Xeon).", "r²SCAN+U+SOC single point with density of states (11 atoms, 135 k-points, 1,080-point k-mesh for the density of states): 25 min on 16 vCPUs (Intel Xeon).", "Together these used 131 vCPU-hours."]}}